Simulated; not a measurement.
{"formula": "Fe4CuZn4", "space_group": "I4/mmm", "property": "magnetic ground state among collinear orders", "method": {"name": "r²SCAN", "program": "dft", "known_error": "On metals of V to Ni other than oxides and halides in our tests, it told rightly whether a magnet has a net moment or is an antiferromagnet in 82 of 96, made strong magnets' net moments 14% too large on average, and gave moments to 13 of 22 that have no magnetic order. Its competing phases and elements may have used any of our builds. Put on one zero, their energies agreed within 0.13 meV per atom in nine of ten, but about one magnetic run in fifty ended in another state."}, "notes": ["The moments are spins alone, and a site's is that within a sphere whose radius is about 0.4 of its atom's shortest bond.", "Moments that are too large can reverse the polarisation's sign, as they do in iron.", "r²SCAN puts the magnetic metals Cr, Fe and Co too low in energy beside many of their compounds, so one that has been made can seem unstable, most of all where that element is among its competing phases.", "In our tests r²SCAN made most magnetic metals' net moments too large, a few by over half. A weak moment can be several times too large, and even a large one may not be real."], "caution": "Some of these results are doubtful; see the notes after them.", "values": {"magnetic_order": "ferromagnetic", "kind_of_order_is_decided_in_this_method": true, "net_moment_μB_per_formula_unit": 10.37, "magnetisation_T": 1.07, "site_moments_μB": {"Fe": 2.76, "Zn": -0.05}, "spin_polarisation_at_fermi_level_percent": -28, "list_of_orders": [{"order": "parallel spins", "energy_meV_per_magnetic_atom": 0}, {"order": "spins opposed in none of the Fe–Fe pairs at 2.47 Å and all at 4.07 Å", "energy_meV_per_magnetic_atom": 5.6}, {"order": "spins opposed in none of the Fe–Fe pairs at 2.47 Å and half at 4.07 Å", "energy_meV_per_magnetic_atom": 16.7}, {"order": "spins opposed in 1/4 of the Fe–Fe pairs at 2.47 Å and half at 4.07 Å", "energy_meV_per_magnetic_atom": 156}, {"order": "spins opposed in all of the Fe–Fe pairs at 2.47 Å and none at 4.07 Å", "energy_meV_per_magnetic_atom": 458}]}, "structure": {"cell": {"a": 8.455, "c": 3.156}, "sites": [["Fe", "8i", 0.342, 0, 0], ["Cu", "2a", 0, 0, 0], ["Zn", "8h", 0.3347, 0.3347, 0]], "relaxed_in": "r²SCAN", "starting_structure": "a calculated one from the Alexandria database"}, "ground_state": {"method": "r²SCAN", "program": "dft", "energy_above_hull_meV_per_atom": 33}, "notes_on_the_results": {"notes": ["By their coarse meshes of k-points, the list's energies can be several meV off.", "The polarisation is averaged over about 0.1 eV, and is negative since it favours the minority spin.", "This is the lowest state found from 14 collinear starts. The list's distances and energies, per Fe, are from rougher runs with fewer k-points, on the structure relaxed from parallel spins. With the two compared states relaxed and with the full k-points, the best other state lies 7.0 meV per Fe higher. The list leaves out further states, from +236 up."]}}